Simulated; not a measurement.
{"material": "amorphous Be₀.₉Zr₀.₁O₁.₁ on GaN", "family": "amorphous insulators on GaN and silicon carbide", "design": {"channel": "GaN", "host": "Be", "guest": "Zr", "share": 0.1, "nitrogen": 0}, "what": "one periodic stack of amorphous Be₀.₉Zr₀.₁O₁.₁ and GaN(0001), with two interfaces", "formula": "Be63Ga120Zr7H18N120O86", "method": "Quenched from the melt with the learned potential PET-MAD, and partly relaxed in r²SCAN with the channel's inner planes held. The barriers use this stack's line-up, HSE06 edges for the channel, and dielectric-dependent PBE0 edges for the vibrating glass. The channel is two mirrored halves, whose backs are capped with hydrogen and face each other across a gap.", "check_against_measurements": {"summary": "Barriers for holes were compared with 18 photoemission values from three groups, mostly of simple oxides on GaN. A change of insulator within one group's values was 0.63 eV off, against 1.03 eV for predicting no change, but among the metal oxides alone it was hardly better than predicting no change. Barriers for electrons failed the same check (1.6 eV off, no better than no change), and oxynitrides, the interface's own dipole and the other properties are unchecked.", "properties": {"barrier for holes": {"bar": "missed, with an error in a change of 0.63 eV, where 0.5 was allowed and predicting no change gives 1.03", "least_change_taken_as_resolved": "0.65 eV"}}, "failed": {"barrier for electrons": "an error in a change of 1.63 eV, against a bar of 0.50 and 1.60 for predicting no change"}}, "known_limit": "Against 12 measured cases on GaN and SiC, ten of this method's conduction edges were within about 0.8 eV, as often high as low. MgO's was about 3 eV too low, and that of an oxide of Al and Ti 1.5 eV too high. So a change in the barrier for electrons between insulators was no better than predicting none.", "caveats": ["By our own rule, a cell is partly crystallised if its cations' strongest Bragg peak is over half a perfect crystal's. Glassy ones have 0.15 to 0.4 of it, and some lie between.", "The hybrid's gaps of these glasses can miss those of real films by about 2 eV either way. Silica's is 9.9 eV against a measured 8.9 (Afanas'ev and Stesmans, 2000), and MgO's barriers on GaN are 2.3 eV for holes and 0.1 for electrons, against a measured 1.2 and 2.8 (Supardan and colleagues, 2019)."], "quench_ps": 15.0, "partly_crystallised": false, "strongest_bragg_peak_of_the_cations": 0.153, "barriers_ev": {"electrons": 2.952, "holes": 1.501}, "r2scan_gap_at_one_k_point_ev": 2.196, "largest_force_left_ev_angstrom": 0.127, "structure_from_learned_potential": {"lattice_angstrom": [[9.567, 5.524, 0.0], [-9.567, 5.524, 0.0], [0.0, 0.0, 44.227]], "sites_fractional": [["Ga", 0.9977, 0.4944, 0.6328], ["Ga", 0.1606, 0.8288, 0.6323], ["Ga", 0.9988, 0.9988, 0.6331], ["Ga", 0.1638, 0.3309, 0.6338], ["Ga", 0.332, 0.6665, 0.6355], ["Ga", 0.3282, 0.1657, 0.6334], ["Ga", 0.5021, 0.4965, 0.6347], ["Ga", 0.6702, 0.833, 0.635], ["Ga", 0.4963, 0.0023, 0.6359], ["Ga", 0.6674, 0.327, 0.6382], ["Ga", 0.8291, 0.6633, 0.6321], ["Ga", 0.8338, 0.16, 0.6337], ["N", 0.1646, 0.6637, 0.6198], ["N", 0.3287, 0.9973, 0.6197], ["N", 0.1633, 0.1658, 0.6188], ["N", 0.3339, 0.4995, 0.6213], ["N", 0.4994, 0.8343, 0.6222], ["N", 0.5016, 0.3273, 0.6208], ["N", 0.6632, 0.6649, 0.619], ["N", 0.8326, 0.9965, 0.6183], ["N", 0.6669, 0.1632, 0.6212], ["N", 0.8294, 0.4939, 0.6205], ["N", 0.9966, 0.8308, 0.6181], ["N", 0.9981, 0.3291, 0.6186], ["Ga", 0.1666, 0.6663, 0.5755], ["Ga", 0.3331, 0.9999, 0.5756], ["Ga", 0.166, 0.1665, 0.5752], ["Ga", 0.3337, 0.5001, 0.5764], ["Ga", 0.5003, 0.8339, 0.5768], ["Ga", 0.501, 0.3325, 0.5763], ["Ga", 0.6661, 0.6669, 0.5754], ["Ga", 0.8332, 0.9995, 0.5752], ["Ga", 0.6668, 0.1667, 0.5765], ["Ga", 0.8321, 0.4983, 0.576], ["Ga", 0.9996, 0.8334, 0.5748], ["Ga", 0.9998, 0.3322, 0.5752], ["N", 0.0, 0.5, 0.5612], ["N", 0.1667, 0.8333, 0.5612], ["N", 0.0, 0.0, 0.5612], ["N", 0.1667, 0.3333, 0.5612], ["N", 0.3333, 0.6667, 0.5612], ["N", 0.3333, 0.1667, 0.5612], ["N", 0.5, 0.5, 0.5612], ["N", 0.6667, 0.8333, 0.5612], ["N", 0.5, 0.0, 0.5612], ["N", 0.6667, 0.3333, 0.5612], ["N", 0.8333, 0.6667, 0.5612], ["N", 0.8333, 0.1667, 0.5612], ["Ga", 0.0, 0.5, 0.517], ["Ga", 0.1667, 0.8333, 0.517], ["Ga", 0.0, 0.0, 0.517], ["Ga", 0.1667, 0.3333, 0.517], ["Ga", 0.3333, 0.6667, 0.517], ["Ga", 0.3333, 0.1667, 0.517], ["Ga", 0.5, 0.5, 0.517], ["Ga", 0.6667, 0.8333, 0.517], ["Ga", 0.5, 0.0, 0.517], ["Ga", 0.6667, 0.3333, 0.517], ["Ga", 0.8333, 0.6667, 0.517], ["Ga", 0.8333, 0.1667, 0.517], ["N", 0.1667, 0.6667, 0.5025], ["N", 0.3333, 1.0, 0.5025], ["N", 0.1667, 0.1667, 0.5025], ["N", 0.3333, 0.5, 0.5025], ["N", 0.5, 0.8333, 0.5025], ["N", 0.5, 0.3333, 0.5025], ["N", 0.6667, 0.6667, 0.5025], ["N", 0.8333, 1.0, 0.5025], ["N", 0.6667, 0.1667, 0.5025], ["N", 0.8333, 0.5, 0.5025], ["N", 0.0, 0.8333, 0.5025], ["N", 1.0, 0.3333, 0.5025], ["Ga", 0.1667, 0.6667, 0.4582], ["Ga", 0.3333, 1.0, 0.4582], ["Ga", 0.1667, 0.1667, 0.4582], ["Ga", 0.3333, 0.5, 0.4582], ["Ga", 0.5, 0.8333, 0.4582], ["Ga", 0.5, 0.3333, 0.4582], ["Ga", 0.6667, 0.6667, 0.4582], ["Ga", 0.8333, 1.0, 0.4582], ["Ga", 0.6667, 0.1667, 0.4582], ["Ga", 0.8333, 0.5, 0.4582], ["Ga", 0.0, 0.8333, 0.4582], ["Ga", 1.0, 0.3333, 0.4582], ["N", 0.0, 0.5, 0.4438], ["N", 0.1667, 0.8333, 0.4438], ["N", 0.0, 0.0, 0.4438], ["N", 0.1667, 0.3333, 0.4438], ["N", 0.3333, 0.6667, 0.4438], ["N", 0.3333, 0.1667, 0.4438], ["N", 0.5, 0.5, 0.4438], ["N", 0.6667, 0.8333, 0.4438], ["N", 0.5, 0.0, 0.4438], ["N", 0.6667, 0.3333, 0.4438], ["N", 0.8333, 0.6667, 0.4438], ["N", 0.8333, 0.1667, 0.4438], ["Ga", 0.0, 0.5, 0.3995], ["Ga", 0.1667, 0.8333, 0.3995], ["Ga", 0.0, 0.0, 0.3995], ["Ga", 0.1667, 0.3333, 0.3995], ["Ga", 0.3333, 0.6667, 0.3995], ["Ga", 0.3333, 0.1667, 0.3995], ["Ga", 0.5, 0.5, 0.3995], ["Ga", 0.6667, 0.8333, 0.3995], ["Ga", 0.5, 0.0, 0.3995], ["Ga", 0.6667, 0.3333, 0.3995], ["Ga", 0.8333, 0.6667, 0.3995], ["Ga", 0.8333, 0.1667, 0.3995], ["N", 0.1667, 0.6667, 0.385], ["N", 0.3333, 1.0, 0.385], ["N", 0.1667, 0.1667, 0.385], ["N", 0.3333, 0.5, 0.385], ["N", 0.5, 0.8333, 0.385], ["N", 0.5, 0.3333, 0.385], ["N", 0.6667, 0.6667, 0.385], ["N", 0.8333, 1.0, 0.385], ["N", 0.6667, 0.1667, 0.385], ["N", 0.8333, 0.5, 0.385], ["N", 0.0, 0.8333, 0.385], ["N", 1.0, 0.3333, 0.385], ["H", 0.3333, 1.0, 0.362], ["H", 0.1667, 0.1667, 0.362], ["H", 0.3333, 0.5, 0.362], ["H", 0.5, 0.8333, 0.362], ["H", 0.6667, 0.6667, 0.362], ["H", 0.6667, 0.1667, 0.362], ["H", 0.8333, 0.5, 0.362], ["H", 0.0, 0.8333, 0.362], ["H", 1.0, 0.3333, 0.362], ["Ga", 0.0011, 0.5013, 0.0026], ["Ga", 0.1711, 0.8311, 0.9994], ["Ga", 0.0047, 0.0067, 0.0021], ["Ga", 0.1667, 0.3391, 0.0003], ["Ga", 0.3399, 0.6684, 0.0012], ["Ga", 0.3366, 0.1681, 0.9994], ["Ga", 0.4937, 0.4959, 0.997], ["Ga", 0.6717, 0.8325, 0.0058], ["Ga", 0.5126, 0.9993, 0.9975], ["Ga", 0.6659, 0.3382, 0.9994], ["Ga", 0.8398, 0.6662, 0.002], ["Ga", 0.8379, 0.1678, 0.0019], ["N", 0.1722, 0.6674, 0.0152], ["N", 0.3408, 0.9993, 0.0117], ["N", 0.1712, 0.1726, 0.0142], ["N", 0.3356, 0.5019, 0.0147], ["N", 0.5037, 0.8346, 0.0159], ["N", 0.4985, 0.3354, 0.0146], ["N", 0.6663, 0.6584, 0.0143], ["N", 0.8374, 0.0024, 0.0168], ["N", 0.6693, 0.1704, 0.0133], ["N", 0.8336, 0.4991, 0.0157], ["N", 0.0081, 0.839, 0.0147], ["N", 0.0004, 0.3343, 0.0159], ["Ga", 0.1677, 0.667, 0.0591], ["Ga", 0.3348, 0.0001, 0.0575], ["Ga", 0.168, 0.1681, 0.0586], ["Ga", 0.3343, 0.5003, 0.0587], ["Ga", 0.4995, 0.834, 0.0595], ["Ga", 0.4999, 0.3342, 0.0583], ["Ga", 0.6657, 0.6633, 0.0589], ["Ga", 0.8345, 0.0011, 0.0602], ["Ga", 0.6664, 0.1672, 0.0581], ["Ga", 0.8327, 0.4991, 0.0593], ["Ga", 0.0016, 0.8343, 0.059], ["Ga", 0.0004, 0.3335, 0.0594], ["N", 0.0, 0.5, 0.0732], ["N", 0.1667, 0.8333, 0.0732], ["N", 0.0, 0.0, 0.0732], ["N", 0.1667, 0.3333, 0.0732], ["N", 0.3333, 0.6667, 0.0732], ["N", 0.3333, 0.1667, 0.0732], ["N", 0.5, 0.5, 0.0732], ["N", 0.6667, 0.8333, 0.0732], ["N", 0.5, 0.0, 0.0732], ["N", 0.6667, 0.3333, 0.0732], ["N", 0.8333, 0.6667, 0.0732], ["N", 0.8333, 0.1667, 0.0732], ["Ga", 0.0, 0.5, 0.1174], ["Ga", 0.1667, 0.8333, 0.1174], ["Ga", 0.0, 0.0, 0.1174], ["Ga", 0.1667, 0.3333, 0.1174], ["Ga", 0.3333, 0.6667, 0.1174], ["Ga", 0.3333, 0.1667, 0.1174], ["Ga", 0.5, 0.5, 0.1174], ["Ga", 0.6667, 0.8333, 0.1174], ["Ga", 0.5, 0.0, 0.1174], ["Ga", 0.6667, 0.3333, 0.1174], ["Ga", 0.8333, 0.6667, 0.1174], ["Ga", 0.8333, 0.1667, 0.1174], ["N", 0.1667, 0.6667, 0.1319], ["N", 0.3333, 1.0, 0.1319], ["N", 0.1667, 0.1667, 0.1319], ["N", 0.3333, 0.5, 0.1319], ["N", 0.5, 0.8333, 0.1319], ["N", 0.5, 0.3333, 0.1319], ["N", 0.6667, 0.6667, 0.1319], ["N", 0.8333, 1.0, 0.1319], ["N", 0.6667, 0.1667, 0.1319], ["N", 0.8333, 0.5, 0.1319], ["N", 0.0, 0.8333, 0.1319], ["N", 1.0, 0.3333, 0.1319], ["Ga", 0.1667, 0.6667, 0.1762], ["Ga", 0.3333, 1.0, 0.1762], ["Ga", 0.1667, 0.1667, 0.1762], ["Ga", 0.3333, 0.5, 0.1762], ["Ga", 0.5, 0.8333, 0.1762], ["Ga", 0.5, 0.3333, 0.1762], ["Ga", 0.6667, 0.6667, 0.1762], ["Ga", 0.8333, 1.0, 0.1762], ["Ga", 0.6667, 0.1667, 0.1762], ["Ga", 0.8333, 0.5, 0.1762], ["Ga", 0.0, 0.8333, 0.1762], ["Ga", 1.0, 0.3333, 0.1762], ["N", 0.0, 0.5, 0.1906], ["N", 0.1667, 0.8333, 0.1906], ["N", 0.0, 0.0, 0.1906], ["N", 0.1667, 0.3333, 0.1906], ["N", 0.3333, 0.6667, 0.1906], ["N", 0.3333, 0.1667, 0.1906], ["N", 0.5, 0.5, 0.1906], ["N", 0.6667, 0.8333, 0.1906], ["N", 0.5, 0.0, 0.1906], ["N", 0.6667, 0.3333, 0.1906], ["N", 0.8333, 0.6667, 0.1906], ["N", 0.8333, 0.1667, 0.1906], ["Ga", 0.0, 0.5, 0.2349], ["Ga", 0.1667, 0.8333, 0.2349], ["Ga", 0.0, 0.0, 0.2349], ["Ga", 0.1667, 0.3333, 0.2349], ["Ga", 0.3333, 0.6667, 0.2349], ["Ga", 0.3333, 0.1667, 0.2349], ["Ga", 0.5, 0.5, 0.2349], ["Ga", 0.6667, 0.8333, 0.2349], ["Ga", 0.5, 0.0, 0.2349], ["Ga", 0.6667, 0.3333, 0.2349], ["Ga", 0.8333, 0.6667, 0.2349], ["Ga", 0.8333, 0.1667, 0.2349], ["N", 0.1667, 0.6667, 0.2494], ["N", 0.3333, 1.0, 0.2494], ["N", 0.1667, 0.1667, 0.2494], ["N", 0.3333, 0.5, 0.2494], ["N", 0.5, 0.8333, 0.2494], ["N", 0.5, 0.3333, 0.2494], ["N", 0.6667, 0.6667, 0.2494], ["N", 0.8333, 1.0, 0.2494], ["N", 0.6667, 0.1667, 0.2494], ["N", 0.8333, 0.5, 0.2494], ["N", 0.0, 0.8333, 0.2494], ["N", 1.0, 0.3333, 0.2494], ["H", 0.3333, 1.0, 0.2724], ["H", 0.1667, 0.1667, 0.2724], ["H", 0.3333, 0.5, 0.2724], ["H", 0.5, 0.8333, 0.2724], ["H", 0.6667, 0.6667, 0.2724], ["H", 0.6667, 0.1667, 0.2724], ["H", 0.8333, 0.5, 0.2724], ["H", 0.0, 0.8333, 0.2724], ["H", 1.0, 0.3333, 0.2724], ["O", 0.8498, 0.501, 0.7204], ["Be", 0.0922, 0.5576, 0.8439], ["Be", 0.7927, 0.7232, 0.7522], ["Zr", 0.209, 0.2819, 0.7678], ["Be", 0.5161, 0.0425, 0.788], ["Be", 0.2669, 0.1877, 0.8335], ["Be", 0.4701, 0.5938, 0.7872], ["O", 0.5539, 0.7376, 0.9179], ["Be", 0.3076, 0.7427, 0.8818], ["Be", 0.2926, 0.7582, 0.9438], ["Zr", 0.6904, 0.5328, 0.7027], ["O", 0.889, 0.6934, 0.961], ["O", 0.1182, 0.3193, 0.8686], ["O", 0.634, 0.3551, 0.9596], ["O", 0.1029, 0.3926, 0.7657], ["O", 0.3543, 0.5222, 0.8462], ["O", 0.7716, 0.5965, 0.8611], ["O", 0.7803, 0.5912, 0.7683], ["O", 0.5342, 0.5396, 0.8843], ["Be", 0.0973, 0.6766, 0.7809], ["O", 0.6821, 0.8217, 0.9647], ["O", 0.2882, 0.1635, 0.6745], ["Be", 0.0799, 0.6902, 0.8788], ["Be", 0.8379, 0.548, 0.8378], ["O", 0.7133, 0.8601, 0.6751], ["Be", 0.4182, 0.2823, 0.7334], ["Be", 0.7359, 0.9456, 0.8871], ["Be", 0.9815, 0.8256, 0.6774], ["O", 0.1061, 0.4645, 0.8223], ["Be", 0.7018, 0.1124, 0.9439], ["Zr", 0.6059, 0.3999, 0.7808], ["O", 0.3531, 0.5129, 0.7652], ["Be", 0.1941, 0.4023, 0.8359], ["O", 0.4396, 0.4692, 0.9543], ["O", 0.5381, 0.4918, 0.6744], ["O", 0.0113, 0.6864, 0.9109], ["O", 0.7279, 0.4152, 0.8228], ["O", 0.5039, 0.7274, 0.8052], ["O", 0.4483, 0.1526, 0.7246], ["Be", 0.6491, 0.7891, 0.7056], ["O", 0.5976, 0.205, 0.8637], ["Be", 0.9005, 0.1021, 0.8003], ["O", 0.1305, 0.8382, 0.6742], ["Be", 0.1602, 0.2167, 0.8852], ["O", 0.1713, 0.7834, 0.958], ["O", 0.1559, 0.8473, 0.8657], ["O", 0.3806, 0.2398, 0.7706], ["O", 0.9897, 0.0191, 0.96], ["O", 0.7227, 0.8286, 0.864], ["O", 0.8737, 0.1509, 0.6744], ["O", 0.3817, 0.6989, 0.9586], ["Be", 0.3671, 0.8532, 0.7621], ["O", 0.9249, 0.3091, 0.7175], ["Be", 0.5795, 0.1593, 0.7009], ["Be", 0.5349, 0.9314, 0.8525], ["O", 0.7851, 0.4431, 0.9019], ["O", 0.6604, 0.1012, 0.7186], ["Be", 0.6301, 0.6932, 0.8934], ["Be", 0.999, 0.645, 0.9469], ["O", 0.2007, 0.2313, 0.9184], ["O", 0.2488, 0.6967, 0.7705], ["O", 0.1942, 0.9982, 0.7394], ["O", 0.4174, 0.3042, 0.8453], ["O", 0.9462, 0.0831, 0.8383], ["O", 0.053, 0.7236, 0.7476], ["Be", 0.3461, 0.0897, 0.757], ["Be", 0.5557, 0.8288, 0.9469], ["O", 0.5646, 0.4126, 0.7364], ["O", 0.5209, 0.498, 0.803], ["Be", 0.0372, 0.4086, 0.9462], ["O", 0.0079, 0.3875, 0.9129], ["O", 0.9946, 0.5091, 0.9612], ["O", 0.9236, 0.866, 0.7543], ["Be", 0.2215, 0.9441, 0.8011], ["Be", 0.961, 0.2182, 0.8557], ["O", 0.6042, 0.2094, 0.7868], ["O", 0.7633, 0.9442, 0.8019], ["O", 0.5681, 0.0033, 0.8205], ["Be", 0.8456, 0.605, 0.8975], ["O", 0.1651, 0.5991, 0.8757], ["Be", 0.0075, 0.3965, 0.7933], ["Be", 0.0173, 0.427, 0.742], ["Be", 0.4279, 0.5992, 0.9339], ["Be", 0.3899, 0.516, 0.8804], ["Be", 0.0584, 0.8657, 0.7496], ["O", 0.8465, 0.0219, 0.7225], ["O", 0.9417, 0.851, 0.8412], ["Be", 0.8607, 0.3416, 0.8994], ["O", 0.6371, 0.9979, 0.8791], ["O", 0.7895, 0.7177, 0.9039], ["Be", 0.8144, 0.1439, 0.7142], ["O", 0.8525, 0.6797, 0.6735], ["O", 0.6974, 0.7005, 0.7244], ["O", 0.7119, 0.2102, 0.9183], ["Be", 0.1751, 0.8388, 0.922], ["Be", 0.8582, 0.3974, 0.6986], ["Be", 0.591, 0.956, 0.7332], ["O", 0.4695, 0.0372, 0.676], ["O", 0.2983, 0.8068, 0.912], ["Be", 0.9222, 0.0034, 0.7498], ["Be", 0.1408, 0.4536, 0.8928], ["O", 0.1509, 0.3204, 0.6762], ["Zr", 0.8392, 0.8319, 0.9408], ["Be", 0.4824, 0.3294, 0.9455], ["O", 0.9711, 0.5042, 0.7745], ["O", 0.3178, 0.8403, 0.7234], ["Be", 0.9026, 0.571, 0.7524], ["O", 0.9829, 0.9673, 0.6751], ["Be", 0.6728, 0.1488, 0.8847], ["Zr", 0.7146, 0.2226, 0.8251], ["Be", 0.2375, 0.2587, 0.6909], ["Be", 0.001, 0.3012, 0.6858], ["Be", 0.6672, 0.3296, 0.9256], ["Zr", 0.2872, 0.0006, 0.6989], ["O", 0.0084, 0.4611, 0.6741], ["O", 0.8483, 0.1642, 0.9598], ["O", 0.5187, 0.3097, 0.912], ["O", 0.1817, 0.9803, 0.9166], ["Be", 0.0541, 0.0164, 0.8379], ["O", 0.2982, 0.4993, 0.9098], ["Be", 0.2353, 0.1228, 0.9324], ["Be", 0.1771, 0.9805, 0.8816], ["O", 0.2369, 0.3083, 0.8156], ["Be", 0.2389, 0.5509, 0.7594], ["O", 0.8473, 0.2544, 0.8669], ["O", 0.2763, 0.2803, 0.7241], ["O", 0.4139, 0.7822, 0.8567], ["O", 0.5678, 0.9807, 0.9573], ["Be", 0.4001, 0.4175, 0.8266], ["O", 0.8846, 0.2398, 0.804], ["O", 0.1484, 0.5582, 0.7245], ["O", 0.9916, 0.6157, 0.8461], ["Be", 0.2556, 0.3732, 0.9356], ["O", 0.1131, 0.7899, 0.8045], ["O", 0.3447, 0.188, 0.9584], ["O", 0.1856, 0.0484, 0.8151], ["O", 0.0094, 0.1212, 0.7734], ["Be", 0.1802, 0.7068, 0.7364], ["O", 0.1651, 0.1027, 0.866], ["O", 0.5377, 0.9318, 0.7669], ["Be", 0.1561, 0.5595, 0.6901], ["Be", 0.8163, 0.92, 0.833], ["O", 0.8435, 0.9984, 0.9144], ["O", 0.3524, 0.9802, 0.7801], ["Be", 0.3918, 0.776, 0.703], ["Be", 0.8585, 0.9932, 0.6869], ["O", 0.1493, 0.3733, 0.9601], ["Be", 0.4238, 0.6805, 0.8346], ["Be", 0.9216, 0.0969, 0.942], ["Zr", 0.5894, 0.3882, 0.8713], ["O", 0.5317, 0.814, 0.716], ["Be", 0.6022, 0.8885, 0.7968], ["Be", 0.8183, 0.7573, 0.8638], ["O", 0.3016, 0.6695, 0.677], ["Be", 0.0534, 0.7889, 0.8363], ["O", 0.6952, 0.321, 0.6809]]}, "structure_after_r2scan": {"lattice_angstrom": [[9.567, 5.524, 0.0], [-9.567, 5.524, 0.0], [0.0, 0.0, 44.227]], "sites_fractional": [["Ga", 0.9965, 0.4949, 0.6324], ["Ga", 0.16, 0.8298, 0.6324], ["Ga", 0.9981, 0.9998, 0.6329], ["Ga", 0.1631, 0.3315, 0.6337], ["Ga", 0.331, 0.6672, 0.6352], ["Ga", 0.3274, 0.1665, 0.6335], ["Ga", 0.502, 0.4973, 0.6344], ["Ga", 0.6694, 0.8341, 0.6348], ["Ga", 0.4954, 0.0033, 0.6358], ["Ga", 0.6662, 0.3276, 0.638], ["Ga", 0.8284, 0.6643, 0.6323], ["Ga", 0.833, 0.1609, 0.6333], ["N", 0.1635, 0.6644, 0.6196], ["N", 0.3277, 0.9982, 0.6196], ["N", 0.1627, 0.1667, 0.6186], ["N", 0.3335, 0.5002, 0.6212], ["N", 0.4987, 0.8353, 0.6221], ["N", 0.5007, 0.3278, 0.6206], ["N", 0.6632, 0.6661, 0.619], ["N", 0.8321, 0.9974, 0.6182], ["N", 0.6662, 0.1641, 0.621], ["N", 0.8285, 0.4949, 0.6205], ["N", 0.9959, 0.8316, 0.6181], ["N", 0.9977, 0.3299, 0.6184], ["Ga", 0.1665, 0.6665, 0.5755], ["Ga", 0.333, 0.0001, 0.5757], ["Ga", 0.1659, 0.1666, 0.5752], ["Ga", 0.3337, 0.5002, 0.5764], ["Ga", 0.5003, 0.8341, 0.5768], ["Ga", 0.5009, 0.3325, 0.5764], ["Ga", 0.6662, 0.6671, 0.5755], ["Ga", 0.8332, 0.9996, 0.5751], ["Ga", 0.6666, 0.1668, 0.5765], ["Ga", 0.8319, 0.4986, 0.576], ["Ga", 0.9995, 0.8335, 0.5749], ["Ga", 0.9998, 0.3323, 0.5751], ["N", 0.0, 0.5, 0.5612], ["N", 0.1667, 0.8333, 0.5612], ["N", 0.0, 0.0, 0.5612], ["N", 0.1667, 0.3333, 0.5612], ["N", 0.3333, 0.6667, 0.5612], ["N", 0.3333, 0.1667, 0.5612], ["N", 0.5, 0.5, 0.5612], ["N", 0.6667, 0.8333, 0.5612], ["N", 0.5, 0.0, 0.5612], ["N", 0.6667, 0.3333, 0.5612], ["N", 0.8333, 0.6667, 0.5612], ["N", 0.8333, 0.1667, 0.5612], ["Ga", 0.0, 0.5, 0.517], ["Ga", 0.1667, 0.8333, 0.517], ["Ga", 0.0, 0.0, 0.517], ["Ga", 0.1667, 0.3333, 0.517], ["Ga", 0.3333, 0.6667, 0.517], ["Ga", 0.3333, 0.1667, 0.517], ["Ga", 0.5, 0.5, 0.517], ["Ga", 0.6667, 0.8333, 0.517], ["Ga", 0.5, 0.0, 0.517], ["Ga", 0.6667, 0.3333, 0.517], ["Ga", 0.8333, 0.6667, 0.517], ["Ga", 0.8333, 0.1667, 0.517], ["N", 0.1667, 0.6667, 0.5025], ["N", 0.3333, 1.0, 0.5025], ["N", 0.1667, 0.1667, 0.5025], ["N", 0.3333, 0.5, 0.5025], ["N", 0.5, 0.8333, 0.5025], ["N", 0.5, 0.3333, 0.5025], ["N", 0.6667, 0.6667, 0.5025], ["N", 0.8333, 1.0, 0.5025], ["N", 0.6667, 0.1667, 0.5025], ["N", 0.8333, 0.5, 0.5025], ["N", 0.0, 0.8333, 0.5025], ["N", 1.0, 0.3333, 0.5025], ["Ga", 0.1667, 0.6667, 0.4582], ["Ga", 0.3333, 1.0, 0.4582], ["Ga", 0.1667, 0.1667, 0.4582], ["Ga", 0.3333, 0.5, 0.4582], ["Ga", 0.5, 0.8333, 0.4582], ["Ga", 0.5, 0.3333, 0.4582], ["Ga", 0.6667, 0.6667, 0.4582], ["Ga", 0.8333, 1.0, 0.4582], ["Ga", 0.6667, 0.1667, 0.4582], ["Ga", 0.8333, 0.5, 0.4582], ["Ga", 0.0, 0.8333, 0.4582], ["Ga", 1.0, 0.3333, 0.4582], ["N", 0.0, 0.5, 0.4438], ["N", 0.1667, 0.8333, 0.4438], ["N", 0.0, 0.0, 0.4438], ["N", 0.1667, 0.3333, 0.4438], ["N", 0.3333, 0.6667, 0.4438], ["N", 0.3333, 0.1667, 0.4438], ["N", 0.5, 0.5, 0.4438], ["N", 0.6667, 0.8333, 0.4438], ["N", 0.5, 0.0, 0.4438], ["N", 0.6667, 0.3333, 0.4438], ["N", 0.8333, 0.6667, 0.4438], ["N", 0.8333, 0.1667, 0.4438], ["Ga", 0.0, 0.5, 0.3995], ["Ga", 0.1667, 0.8333, 0.3995], ["Ga", 0.0, 0.0, 0.3995], ["Ga", 0.1667, 0.3333, 0.3995], ["Ga", 0.3333, 0.6667, 0.3995], ["Ga", 0.3333, 0.1667, 0.3995], ["Ga", 0.5, 0.5, 0.3995], ["Ga", 0.6667, 0.8333, 0.3995], ["Ga", 0.5, 0.0, 0.3995], ["Ga", 0.6667, 0.3333, 0.3995], ["Ga", 0.8333, 0.6667, 0.3995], ["Ga", 0.8333, 0.1667, 0.3995], ["N", 0.1667, 0.6667, 0.385], ["N", 0.3333, 1.0, 0.385], ["N", 0.1667, 0.1667, 0.385], ["N", 0.3333, 0.5, 0.385], ["N", 0.5, 0.8333, 0.385], ["N", 0.5, 0.3333, 0.385], ["N", 0.6667, 0.6667, 0.385], ["N", 0.8333, 1.0, 0.385], ["N", 0.6667, 0.1667, 0.385], ["N", 0.8333, 0.5, 0.385], ["N", 0.0, 0.8333, 0.385], ["N", 1.0, 0.3333, 0.385], ["H", 0.3333, 1.0, 0.362], ["H", 0.1667, 0.1667, 0.362], ["H", 0.3333, 0.5, 0.362], ["H", 0.5, 0.8333, 0.362], ["H", 0.6667, 0.6667, 0.362], ["H", 0.6667, 0.1667, 0.362], ["H", 0.8333, 0.5, 0.362], ["H", 0.0, 0.8333, 0.362], ["H", 1.0, 0.3333, 0.362], ["Ga", 0.0006, 0.5026, 0.0021], ["Ga", 0.1708, 0.8324, 0.999], ["Ga", 0.003, 0.0062, 0.0015], ["Ga", 0.1666, 0.3402, 0.9996], ["Ga", 0.3396, 0.6693, 0.0008], ["Ga", 0.3363, 0.1703, 0.9988], ["Ga", 0.496, 0.4989, 0.997], ["Ga", 0.6706, 0.834, 0.0063], ["Ga", 0.5114, 0.0003, 0.9973], ["Ga", 0.6656, 0.3394, 0.9991], ["Ga", 0.8398, 0.6677, 0.0016], ["Ga", 0.8369, 0.1684, 0.0014], ["N", 0.172, 0.6685, 0.0149], ["N", 0.3403, 0.0014, 0.0115], ["N", 0.1699, 0.173, 0.0137], ["N", 0.3358, 0.5028, 0.0144], ["N", 0.5024, 0.8357, 0.016], ["N", 0.4986, 0.3367, 0.0145], ["N", 0.6676, 0.6607, 0.0146], ["N", 0.8373, 0.0038, 0.0169], ["N", 0.6689, 0.1713, 0.0132], ["N", 0.8336, 0.5006, 0.0155], ["N", 0.0081, 0.8398, 0.0145], ["N", 0.0004, 0.3355, 0.0155], ["Ga", 0.1677, 0.6671, 0.0589], ["Ga", 0.3348, 0.0004, 0.0573], ["Ga", 0.1677, 0.1682, 0.0582], ["Ga", 0.3341, 0.5003, 0.0584], ["Ga", 0.499, 0.8341, 0.0595], ["Ga", 0.4997, 0.3343, 0.0582], ["Ga", 0.6659, 0.6634, 0.0589], ["Ga", 0.8348, 0.0015, 0.0601], ["Ga", 0.6663, 0.1673, 0.0579], ["Ga", 0.8327, 0.4994, 0.0591], ["Ga", 0.0016, 0.8345, 0.0588], ["Ga", 0.0003, 0.3336, 0.0591], ["N", 0.0, 0.5, 0.0732], ["N", 0.1667, 0.8333, 0.0732], ["N", 0.0, 0.0, 0.0732], ["N", 0.1667, 0.3333, 0.0732], ["N", 0.3333, 0.6667, 0.0732], ["N", 0.3333, 0.1667, 0.0732], ["N", 0.5, 0.5, 0.0732], ["N", 0.6667, 0.8333, 0.0732], ["N", 0.5, 0.0, 0.0732], ["N", 0.6667, 0.3333, 0.0732], ["N", 0.8333, 0.6667, 0.0732], ["N", 0.8333, 0.1667, 0.0732], ["Ga", 0.0, 0.5, 0.1174], ["Ga", 0.1667, 0.8333, 0.1174], ["Ga", 0.0, 0.0, 0.1174], ["Ga", 0.1667, 0.3333, 0.1174], ["Ga", 0.3333, 0.6667, 0.1174], ["Ga", 0.3333, 0.1667, 0.1174], ["Ga", 0.5, 0.5, 0.1174], ["Ga", 0.6667, 0.8333, 0.1174], ["Ga", 0.5, 0.0, 0.1174], ["Ga", 0.6667, 0.3333, 0.1174], ["Ga", 0.8333, 0.6667, 0.1174], ["Ga", 0.8333, 0.1667, 0.1174], ["N", 0.1667, 0.6667, 0.1319], ["N", 0.3333, 1.0, 0.1319], ["N", 0.1667, 0.1667, 0.1319], ["N", 0.3333, 0.5, 0.1319], ["N", 0.5, 0.8333, 0.1319], ["N", 0.5, 0.3333, 0.1319], ["N", 0.6667, 0.6667, 0.1319], ["N", 0.8333, 1.0, 0.1319], ["N", 0.6667, 0.1667, 0.1319], ["N", 0.8333, 0.5, 0.1319], ["N", 0.0, 0.8333, 0.1319], ["N", 1.0, 0.3333, 0.1319], ["Ga", 0.1667, 0.6667, 0.1762], ["Ga", 0.3333, 1.0, 0.1762], ["Ga", 0.1667, 0.1667, 0.1762], ["Ga", 0.3333, 0.5, 0.1762], ["Ga", 0.5, 0.8333, 0.1762], ["Ga", 0.5, 0.3333, 0.1762], ["Ga", 0.6667, 0.6667, 0.1762], ["Ga", 0.8333, 1.0, 0.1762], ["Ga", 0.6667, 0.1667, 0.1762], ["Ga", 0.8333, 0.5, 0.1762], ["Ga", 0.0, 0.8333, 0.1762], ["Ga", 1.0, 0.3333, 0.1762], ["N", 0.0, 0.5, 0.1906], ["N", 0.1667, 0.8333, 0.1906], ["N", 0.0, 0.0, 0.1906], ["N", 0.1667, 0.3333, 0.1906], ["N", 0.3333, 0.6667, 0.1906], ["N", 0.3333, 0.1667, 0.1906], ["N", 0.5, 0.5, 0.1906], ["N", 0.6667, 0.8333, 0.1906], ["N", 0.5, 0.0, 0.1906], ["N", 0.6667, 0.3333, 0.1906], ["N", 0.8333, 0.6667, 0.1906], ["N", 0.8333, 0.1667, 0.1906], ["Ga", 0.0, 0.5, 0.2349], ["Ga", 0.1667, 0.8333, 0.2349], ["Ga", 0.0, 0.0, 0.2349], ["Ga", 0.1667, 0.3333, 0.2349], ["Ga", 0.3333, 0.6667, 0.2349], ["Ga", 0.3333, 0.1667, 0.2349], ["Ga", 0.5, 0.5, 0.2349], ["Ga", 0.6667, 0.8333, 0.2349], ["Ga", 0.5, 0.0, 0.2349], ["Ga", 0.6667, 0.3333, 0.2349], ["Ga", 0.8333, 0.6667, 0.2349], ["Ga", 0.8333, 0.1667, 0.2349], ["N", 0.1667, 0.6667, 0.2494], ["N", 0.3333, 1.0, 0.2494], ["N", 0.1667, 0.1667, 0.2494], ["N", 0.3333, 0.5, 0.2494], ["N", 0.5, 0.8333, 0.2494], ["N", 0.5, 0.3333, 0.2494], ["N", 0.6667, 0.6667, 0.2494], ["N", 0.8333, 1.0, 0.2494], ["N", 0.6667, 0.1667, 0.2494], ["N", 0.8333, 0.5, 0.2494], ["N", 0.0, 0.8333, 0.2494], ["N", 1.0, 0.3333, 0.2494], ["H", 0.3333, 1.0, 0.2724], ["H", 0.1667, 0.1667, 0.2724], ["H", 0.3333, 0.5, 0.2724], ["H", 0.5, 0.8333, 0.2724], ["H", 0.6667, 0.6667, 0.2724], ["H", 0.6667, 0.1667, 0.2724], ["H", 0.8333, 0.5, 0.2724], ["H", 0.0, 0.8333, 0.2724], ["H", 1.0, 0.3333, 0.2724], ["O", 0.8462, 0.5013, 0.7199], ["Be", 0.09, 0.5593, 0.8431], ["Be", 0.7895, 0.7266, 0.7522], ["Zr", 0.2081, 0.2852, 0.7674], ["Be", 0.5126, 0.0442, 0.7876], ["Be", 0.2657, 0.1896, 0.8324], ["Be", 0.4697, 0.5965, 0.7869], ["O", 0.5572, 0.7396, 0.9178], ["Be", 0.306, 0.744, 0.8813], ["Be", 0.2921, 0.7596, 0.9435], ["Zr", 0.6889, 0.5365, 0.703], ["O", 0.8854, 0.6951, 0.9604], ["O", 0.1157, 0.3209, 0.8679], ["O", 0.636, 0.3569, 0.9593], ["O", 0.101, 0.3951, 0.7652], ["O", 0.3528, 0.524, 0.8457], ["O", 0.7689, 0.5982, 0.8601], ["O", 0.7781, 0.5937, 0.7673], ["O", 0.5326, 0.5424, 0.8833], ["Be", 0.0928, 0.6775, 0.7804], ["O", 0.6742, 0.8224, 0.9654], ["O", 0.2867, 0.1656, 0.6743], ["Be", 0.0789, 0.6926, 0.8782], ["Be", 0.8359, 0.5502, 0.8369], ["O", 0.7129, 0.8626, 0.6748], ["Be", 0.4158, 0.284, 0.7334], ["Be", 0.7319, 0.9461, 0.8865], ["Be", 0.9809, 0.8287, 0.6774], ["O", 0.1053, 0.467, 0.8214], ["Be", 0.6971, 0.1143, 0.9434], ["Zr", 0.603, 0.4012, 0.7803], ["O", 0.3523, 0.516, 0.7648], ["Be", 0.193, 0.4047, 0.8353], ["O", 0.456, 0.4814, 0.9544], ["O", 0.5394, 0.494, 0.674], ["O", 0.0104, 0.6889, 0.9103], ["O", 0.7272, 0.4177, 0.8218], ["O", 0.5013, 0.7296, 0.8046], ["O", 0.4461, 0.155, 0.7244], ["Be", 0.6476, 0.7927, 0.7053], ["O", 0.5969, 0.2086, 0.8631], ["Be", 0.8979, 0.1053, 0.7993], ["O", 0.1301, 0.8416, 0.674], ["Be", 0.1554, 0.2154, 0.8839], ["O", 0.1719, 0.7874, 0.9576], ["O", 0.1562, 0.8485, 0.8649], ["O", 0.3787, 0.2417, 0.7703], ["O", 0.9796, 0.0124, 0.9597], ["O", 0.721, 0.8307, 0.8631], ["O", 0.8727, 0.1529, 0.6738], ["O", 0.3808, 0.7003, 0.9582], ["Be", 0.3635, 0.8544, 0.7619], ["O", 0.9225, 0.3106, 0.7171], ["Be", 0.5792, 0.1623, 0.7002], ["Be", 0.5321, 0.9346, 0.8518], ["O", 0.7842, 0.4463, 0.9014], ["O", 0.6585, 0.1035, 0.7184], ["Be", 0.6299, 0.695, 0.8924], ["Be", 0.9962, 0.6479, 0.9461], ["O", 0.1966, 0.2303, 0.917], ["O", 0.2452, 0.6977, 0.77], ["O", 0.1915, 0.0004, 0.7392], ["O", 0.4169, 0.3052, 0.8443], ["O", 0.9433, 0.0852, 0.8378], ["O", 0.0503, 0.7251, 0.7466], ["Be", 0.3429, 0.0913, 0.7567], ["Be", 0.551, 0.829, 0.9471], ["O", 0.5612, 0.4147, 0.7361], ["O", 0.5196, 0.5008, 0.8026], ["Be", 0.0354, 0.4124, 0.9458], ["O", 0.0075, 0.391, 0.9124], ["O", 0.9933, 0.5126, 0.9607], ["O", 0.9216, 0.8683, 0.754], ["Be", 0.219, 0.9458, 0.8006], ["Be", 0.9583, 0.2212, 0.8547], ["O", 0.6011, 0.2106, 0.7859], ["O", 0.7604, 0.9481, 0.8011], ["O", 0.5642, 0.0057, 0.82], ["Be", 0.8448, 0.6079, 0.8969], ["O", 0.1637, 0.6007, 0.8748], ["Be", 0.0049, 0.3988, 0.7927], ["Be", 0.0161, 0.4287, 0.7412], ["Be", 0.4326, 0.5979, 0.9337], ["Be", 0.3883, 0.5178, 0.8798], ["Be", 0.056, 0.8673, 0.7493], ["O", 0.8462, 0.025, 0.7221], ["O", 0.9413, 0.8523, 0.8404], ["Be", 0.8599, 0.3447, 0.8989], ["O", 0.6363, 0.0015, 0.878], ["O", 0.7888, 0.7198, 0.903], ["Be", 0.8124, 0.1458, 0.7144], ["O", 0.8518, 0.6829, 0.6736], ["O", 0.6943, 0.7039, 0.7242], ["O", 0.7099, 0.2124, 0.9176], ["Be", 0.1786, 0.8437, 0.9217], ["Be", 0.8538, 0.397, 0.6983], ["Be", 0.5865, 0.9581, 0.7327], ["O", 0.4681, 0.0405, 0.6755], ["O", 0.2976, 0.8059, 0.9116], ["Be", 0.9212, 0.006, 0.7495], ["Be", 0.1381, 0.4556, 0.8917], ["O", 0.1489, 0.322, 0.676], ["Zr", 0.8253, 0.8265, 0.9404], ["Be", 0.4857, 0.338, 0.9454], ["O", 0.9678, 0.5061, 0.7741], ["O", 0.3151, 0.8413, 0.7231], ["Be", 0.9001, 0.573, 0.7517], ["O", 0.9821, 0.97, 0.6748], ["Be", 0.6734, 0.1529, 0.8839], ["Zr", 0.7116, 0.2248, 0.8243], ["Be", 0.2353, 0.2603, 0.6908], ["Be", 0.9985, 0.3028, 0.6852], ["Be", 0.666, 0.3321, 0.925], ["Zr", 0.2866, 0.0028, 0.699], ["O", 0.0059, 0.4614, 0.6736], ["O", 0.8433, 0.1629, 0.9594], ["O", 0.5181, 0.3145, 0.9119], ["O", 0.1907, 0.9865, 0.9154], ["Be", 0.0515, 0.0176, 0.837], ["O", 0.298, 0.5, 0.9094], ["Be", 0.2418, 0.129, 0.9309], ["Be", 0.1778, 0.9822, 0.8806], ["O", 0.2359, 0.3108, 0.8152], ["Be", 0.2379, 0.5533, 0.7599], ["O", 0.8462, 0.2586, 0.8663], ["O", 0.2742, 0.2829, 0.7239], ["O", 0.4129, 0.7845, 0.8563], ["O", 0.5631, 0.9823, 0.9567], ["Be", 0.3992, 0.4196, 0.8261], ["O", 0.8826, 0.2427, 0.8035], ["O", 0.1454, 0.56, 0.7237], ["O", 0.989, 0.6165, 0.8455], ["Be", 0.239, 0.3692, 0.933], ["O", 0.1096, 0.7918, 0.8036], ["O", 0.3452, 0.1962, 0.9579], ["O", 0.1835, 0.0509, 0.814], ["O", 0.0076, 0.1244, 0.7728], ["Be", 0.1774, 0.7076, 0.7359], ["O", 0.1624, 0.1026, 0.8651], ["O", 0.5339, 0.9332, 0.7664], ["Be", 0.1529, 0.561, 0.6895], ["Be", 0.8116, 0.9252, 0.8324], ["O", 0.8372, 0.9963, 0.9141], ["O", 0.3495, 0.9816, 0.7797], ["Be", 0.3878, 0.7759, 0.7027], ["Be", 0.8582, 0.9967, 0.6865], ["O", 0.1467, 0.3748, 0.9593], ["Be", 0.4222, 0.6825, 0.8342], ["Be", 0.9126, 0.091, 0.942], ["Zr", 0.5879, 0.3903, 0.8708], ["O", 0.5294, 0.817, 0.7152], ["Be", 0.5989, 0.89, 0.796], ["Be", 0.8168, 0.7593, 0.862], ["O", 0.2986, 0.6714, 0.6765], ["Be", 0.0519, 0.7908, 0.8357], ["O", 0.6938, 0.3202, 0.6805]]}, "definitions": "The barrier for holes is the channel's valence edge less the insulator's, and that for electrons is the insulator's conduction edge less the channel's. By our own rule, the glass's valence edge passes over one filled level for every 20 anions, which in oxides usually puts it 0.2 to 0.7 eV under the highest, and with nitrogen can put it further. Its conduction edge passes over up to as many empty levels that are spread over fewer than ten atoms.", "run_times": ["r²SCAN and HSE06 on the channel's crystal (4 atoms): 11 s on 16 vCPUs (Intel Xeon).", "melt, quench and vibrations of the glass with PET-MAD, 6 runs (141 atoms): 2,813 to 4,764 s each on 4 vCPUs (AMD EPYC).", "r²SCAN relaxation of the glass in the DFT code, 6 runs (141 atoms): 96 to 371 s each on 16 vCPUs (AMD EPYC, Intel Xeon).", "levels of the glass in the DFT code, once with HSE06 and twice with dielectric-dependent PBE0, 6 runs (141 atoms): 132 to 295 s each on 16 vCPUs (AMD EPYC, Intel Xeon).", "melt and quench of the insulator on the channel with PET-MAD, 10 runs (324 atoms): 792 to 4,879 s each on 16 vCPUs (AMD EPYC, Intel Xeon).", "r²SCAN relaxation of the stack in the DFT code, 10 runs (414 atoms): 320 to 986 s each on 16 vCPUs (AMD EPYC, Intel Xeon)."]}